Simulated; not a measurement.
{"formula": "Ti5VRh4", "space_group": "P4/mmm", "property": "orbital make-up of the electronic states", "method": {"name": "r²SCAN, with Löwdin's projections of the states", "program": "our DFT code", "known_error": "In our tests on 61 crystals, our DFT code and VASP agreed within 0.05 eV on a centre and 1 point on a share nine times in ten, but another choice of orbitals often changes a share by 10 to 60% of itself, and typically moves a centre by 0.1 eV, or by 0.3 for an early metal's d and 0.7 for a metal's p."}, "notes": ["Our DFT code projects the states on free atoms' orbitals, made orthogonal by Löwdin's method, and our own script averages over energy, so counts and shares are approximate.", "A shell's centre is the mean energy of the middle 80% of its filled states, over all its element's atoms, and its marks are the means around their 10% and 90% points. Its count includes its share of the bonds, so a formally empty shell has one too.", "Energies are from the Fermi level, and states are counted down to −12 eV, or −17 for Ti 3d and V 3d. A shell may have gaps between its marks, so its centre is a mean and needn't be a level. Weight in a distant band can pull a mark far out, and the centre too.", "Densities of states are of both spins, and are converged to about 5%, except beside narrow peaks and in dips. Those at the Fermi level are averaged over about 0.1 eV, so beside a steep edge they take in its tail.", "The rest of the states lies in shells that aren't named, such as most elements' outer s, or in no orbital, as between the atoms. Most metals' empty p shells aren't projected on, so their neighbours' counts and shares take in part of that weight.", "The remaining notes are on the crystal's structure and ground state.", "r²SCAN can give a metal moments that are too large, or that the real one lacks, and can choose the wrong order."], "caution": "The crystal's structure or ground state is in some doubt; see the notes after the results.", "structure": {"cell": {"a": 3.118, "c": 15.248}, "sites": [["Ti", "1a", 0, 0, 0], ["Ti", "2g", 0, 0, 0.1986], ["Ti", "2g", 0, 0, 0.3998], ["V", "1d", 0.5, 0.5, 0.5], ["Rh", "2h", 0.5, 0.5, 0.099], ["Rh", "2h", 0.5, 0.5, 0.2947]], "relaxed_in": "r²SCAN", "starting_structure": "a calculated one from the Alexandria database"}, "values": {"filled_shells": {"Ti 3d": {"electrons_per_atom": 2.8, "centre_eV": -2.47, "lower_mark_eV": -4.8, "upper_mark_eV": -0.4}, "V 3d": {"electrons_per_atom": 4.0, "centre_eV": -1.39, "lower_mark_eV": -2.8, "upper_mark_eV": -0.4}, "Rh 4d": {"electrons_per_atom": 8.3, "centre_eV": -3.61, "lower_mark_eV": -5.0, "upper_mark_eV": -1.9}}, "states_at_the_fermi_level_per_eV_per_atom": 0.93, "mean_states_per_eV_per_atom_in_ranges_from_the_fermi_level": {"−1.5 to 0 eV": 0.7, "−0.3 to 0 eV": 0.77, "0 to 0.3 eV": 1.17, "0 to 1.5 eV": 1.55}, "shares_at_the_fermi_level_percent": {"Ti 3d": 53, "Rh 4d": 27, "V 3d": 9, "the rest": 11}, "states_at_the_fermi_level_per_eV_per_atom_of_its_element": {"Ti 3d": 0.99, "V 3d": 0.8, "Rh 4d": 0.63}}, "ground_state": {"method": "r²SCAN", "program": "our DFT code", "energy_above_hull_meV_per_atom": 40, "magnetic_order": "antiferromagnetic"}, "notes_on_the_results": {"notes": ["Within 1.5 eV of the Fermi level the density of states, per eV and atom and averaged over about 0.1 eV, is highest (1.95) at +1.00 eV. Within 1.5 eV of the Fermi level it is lowest (0.57) at −0.65 eV.", "The remaining notes are on the crystal's structure and ground state.", "In its magnetic order, a distortion shifts atoms by up to 0.04 Å, which is averaged out in the structure that is given."]}, "run_times": {"this_property": ["Our DFT code, r²SCAN single point with density of states (40 atoms, 200 k-points, 960-point k-mesh for the density of states, spin-polarised): 21 min on 16 vCPUs (AMD EPYC)."]}}